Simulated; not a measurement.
{"formula": "PoO(SeO3)", "space_group": "Ima2", "property": "effective masses", "method": {"name": "r²SCAN without spin–orbit coupling or phonons, as the bare bands' conductivity masses, averaged over each edge's carriers at 300 K", "program": "The DFT code and BoltzTraP2 26.3.1", "known_error": "Without spin–orbit coupling, masses in compounds of Tl, Pb, Bi, Po or At can be far off, and in our tests on two lead chalcogenides were about four times the measured ones or more."}, "notes": ["A carrier's mass is the harmonic mean over directions.", "The distance to the next band is the least at one k-point, among the states within 0.1 eV of the edge.", "Spin–orbit coupling on its heavy atoms can change the masses markedly.", "Coordinates of k are in the reciprocal axes of the conventional cell.", "The remaining notes are on the crystal's structure and ground state.", "Rough estimates, from structures that learned potentials relaxed, put some other structures of this formula higher, and DFT didn't calculate them.", "Nearly all the compounds of Po from which the hull is built are copies of like elements' compounds, so a missing competing phase is likelier than usual.", "Without spin–orbit coupling, the gap in r²SCAN of a compound of Pb, Bi or Po can be far wider than the real one, as it is in PbTe and Bi₂Te₃.", "With spin–orbit coupling a gap in r²SCAN is usually too narrow, so it needn't be nearer the real one than the gap without."], "structure": {"cell": {"a": 6.96, "b": 12.846, "c": 4.199}, "sites": [["Po", "4b", 0.25, 0.1346, 0], ["Se", "4b", 0.25, 0.6293, 0.2281], ["O", "4b", 0.25, 0.1985, 0.5466], ["O", "4b", 0.25, 0.5022, 0.1263], ["O", "8c", 0.0682, 0.6347, 0.5061]], "relaxed_in": "r²SCAN", "starting_structure": "a guess, made by putting other elements into another crystal's structure, with its cell estimated from like compounds, by learned potentials and a fit to DFT's volumes"}, "values": {"electron_mass_mₑ": 0.47, "electron_masses_by_direction_mₑ": {"along a": 0.24, "along c": 0.71, "along b": 1.2}, "electron_density_of_states_mass_mₑ": 1.4, "effective_density_of_conduction_states_at_300_K_per_cm3": 4.1e+19, "conduction_bottom_at": "near k = (0.5, 0.5, 0.35)", "distance_to_the_next_conduction_band_eV": 0.23, "hole_mass_mₑ": 1.9, "hole_masses_by_direction_mₑ": {"along a": 1.0, "along c": 2.0, "along b": 9.4}, "hole_density_of_states_mass_mₑ": 5.4, "effective_density_of_valence_states_at_300_K_per_cm3": 3.2e+20, "valence_top_at": "near k = (0.37, 0.5, 0.5)", "distance_to_the_next_valence_band_eV": 0.06}, "ground_state": {"method": "r²SCAN", "program": "dft", "energy_above_hull_meV_per_atom": 0, "magnetic_order": "none"}, "run_times": {"this_property": ["r²SCAN single point with band energies, 2 runs (12 atoms, 48 k-points): 22 s (bands at 2 k-points) and 33 s (bands at 58 k-points) on 4 vCPUs (Intel Xeon).", "r²SCAN single point with band energies, 5 runs (12 atoms, 48 k-points): from 27 s (bands at 226 k-points) to 41 s (bands at 320 k-points) on 16 vCPUs (Intel Xeon), summing to 2.8 min.", "BoltzTraP2, band interpolation and Boltzmann transport (12 atoms, 4 bands, 739 irreducible k-points): 29 s on 4 vCPUs (AMD EPYC).", "Together these used 51 vCPU-minutes."]}}